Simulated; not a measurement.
{"formula": "BaCuSi2O6", "space_group": "I4/mmm", "property": "magnetic ordering temperature, exchange couplings and magnons", "method": {"name": "r²SCAN fit to collinear orders' energies, with a classical Monte Carlo", "program": "The DFT code and UppASD 6.0.2", "known_error": "On insulators in our tests, it came within a quarter of the measured ordering temperature for 8 of 17, and was mostly too high."}, "notes": ["These values belong to the calculated collinear order, which may well not be the real one, and another order would have others.", "The couplings are from the energies of collinear orders, with the relaxed crystal held. 11 runs were made, in cells of up to 40 atoms. The k-meshes have 24 to 75 points.", "The Curie–Weiss temperature is much rougher than an ordering temperature, and can have the wrong sign where couplings compete.", "With the same couplings, quantum spins S would have mean-field and Curie–Weiss temperatures (S + 1)/S times as large as these classical ones.", "The remaining notes are on the crystal's structure and ground state.", "r²SCAN can choose the wrong magnetic order, or give one to a crystal that really has none."], "caution": "Some of these results are doubtful; see the notes after them.", "values": {"neel_temperature_K": null}, "structure": {"cell": {"a": 7.117, "c": 10.969}, "sites": [["Ba", "4d", 0, 0.5, 0.25], ["Cu", "4e", 0, 0, 0.3762], ["Si", "8h", 0.2264, 0.2264, 0], ["O", "8i", 0.265, 0, 0], ["O", "16m", 0.1915, 0.1915, 0.3743]], "relaxed_in": "r²SCAN", "starting_structure": "a calculated one from the Materials Project"}, "ground_state": {"method": "r²SCAN", "program": "dft", "energy_above_hull_meV_per_atom": 7, "magnetic_order": "antiferromagnetic"}, "notes_on_the_results": {"notes": ["The fit is too poor for any of the figures below to be given as a value. Such a misfit comes from couplings of more than two spins, from orbitals that are filled differently in different orders, or from longer couplings than could be fitted.", "They are fitted to E = −Σ J e·e over pairs of unit vectors, so a positive J favours parallel spins. There are 4 couplings, out to 7.4 Å, which take in those of longer bonds. Of the couplings, 3 are too small to tell from none, and taken as none. The fit misses the energies by 1.2 meV per spin, where those energies span 7.7 meV per spin. The spins are Cu 1.0 μB, by the orders' net moments.", "The chief couplings in meV, each with the first atom's number of such neighbours and how their spins lie: Cu–Cu −6.00 (1 at 2.72 Å, opposed).", "All of one atom's couplings add up to: Cu +6.00 meV. In such a sum each counts as positive where it favours this order. In the model, parallel spins lie 6.0 meV per spin above this order, with the structure held.", "In the model this order is stable against every small turn, so no spiral, canting or other order lies lower.", "In a classical Monte Carlo (UppASD) it is disordered even at a twenty-fifth of the 23 K of mean field, so no ordering temperature or magnons are given. Its couplings of over a twentieth of the strongest join the spins only into small groups. The Curie–Weiss temperature is −23 K.", "The remaining notes are on the crystal's structure and ground state.", "The crystal lies 7 meV per atom above another structure of this formula, a measured one (COD 2102629) in space group I4_1/acd.", "Without a U, the gap in r²SCAN of a compound with moments on an open d shell can be several times too narrow."]}, "run_times": {"this_property": ["r²SCAN single point, 2 runs (20 atoms, 75 k-points, spin-polarised): 23 s each on 4 vCPUs (AMD EPYC).", "r²SCAN single point, 9 runs (40 atoms, spin-polarised): from 11 s (36 k-points) to 49 s (24 k-points) on 16 vCPUs, summing to 3.5 min.", "UppASD, classical Heisenberg Monte Carlo temperature scan with the model's ground state and spin waves (2 spins and 1 coupling per cell, supercells of some thousands of spins): 9 s on 16 vCPUs (AMD EPYC).", "Together these used 62 vCPU-minutes."]}}